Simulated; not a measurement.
{"material": "amorphous SiO₂/largely crystalline HfO₂ with an oxide layer of 50% Nd and 50% Sc", "family": "dipole layers between amorphous silica and largely crystalline hafnia", "design": {"dopant": "Sc", "codopant": "Nd", "share": 50}, "added_cations_1e14_per_cm2": {"Nd": 3.63, "Sc": 3.63}, "method": "Learned potentials made this structure. NEP89 quenched the two films, and PET-MAD relaxed them, and then, with every mass set to 25 u, melted the middle of the stack at 5000 K, held it at 3200 K for 4.5 ps, cooled it to 1400 K in 9 ps and then to 100 K, and relaxed it. r²SCAN in our DFT code at 500 eV (PAW, Γ point, dipole correction) then relaxed it for up to 12 steps, towards 0.12 eV/Å. Atoms tagged 0 stayed where the potentials put them, and those tagged 2 moved as one body. The undoped stacks' and crystalline oxides' values were calculated beforehand in our DFT code, with the same PAW files. A threshold shift is the vacuum step of a blank, which is the same stack with a layer of HfO₂, less this stack's. The learned potential is poor for open 4f shells, so it melted La in place of Nd, and only the DFT relaxation tells the two apart. There Nd is trivalent, with its 4f electrons held in the core, so their levels are left out of the gap.", "check_against_measurements": "This method missed its check: for six elements, differences between mean shifts were 0.32 V off, where 0.25 was allowed and predicting no change gives 0.44. That supports a large change's direction, and not its size. The other quantities are unchecked. No measured shift was compared for Nd. Measured with Sc alone, in other stacks: −0.05 V for a whole film of its oxide, with fixed charge taken out (Adachi et al., ECS Transactions 11(4), 157, 2007).", "limits": "There is no silicon channel, gate metal or fixed charge, and the layer was put at the interface by hand. The potentials have no explicit long-range electrostatics. PET-MAD's energies favour large dipoles more than r²SCAN's do, so it probably exaggerates differences between layers. The slab's free faces can set its gap. The melt's height is fixed by an assumed volume for each oxide, which the added thickness mostly repeats.", "note": "This is one small glass. Its step scatters from glass to glass by 0.6 to 1.2 V, depending on the layer, so only the mean of many is a prediction. A state's shares are as our DFT code divides it among the atoms, and another division would give other shares.", "caution": "Some of these results are doubtful; see the notes after them.", "zero_of_the_shifts": "The blank only adds HfO₂ to HfO₂, which should shift nothing, yet its vacuum step lies 0.26 ± 0.05 V from that of the stack with no layer, for an unknown cause. So the zero of these shifts is unsure by about that much, and those from the blank were mostly more negative than the measured ones.", "threshold_shift_of_all_cells_V": {"mean": -0.433, "standard_error": 0.063, "cells": 128, "mean_from_the_stack_with_no_layer": -0.168}, "r2SCAN": {"vacuum_step_hafnia_less_silica_eV": -1.449, "slab_gap_eV": 3.861, "highest_filled_state_shares": {"O": 0.94, "Si": 0.02, "Hf": 0.03, "Nd": 0.01, "Sc": 0.0}, "lowest_empty_state_shares": {"O": 0.41, "Si": 0.0, "Hf": 0.58, "Nd": 0.0, "Sc": 0.01}, "threshold_shift_V": 0.995, "largest_force_left_eV_per_angstrom": 0.6, "dopants": {"Nd": {"effective_coordination_number": 5.32, "oxygen_bond_angstrom": 2.399, "share_of_its_oxygens_on_Si": 0.42, "share_of_its_oxygens_on_Hf": 0.53}, "Sc": {"effective_coordination_number": 4.71, "oxygen_bond_angstrom": 2.066, "share_of_its_oxygens_on_Si": 0.43, "share_of_its_oxygens_on_Hf": 0.5}}, "Si_O_Si_bridges": 42, "oxygens_on_one_Si": 12, "O_O_bonds": 0}, "structure_from_the_learned_potentials": {"cell_angstrom": [10.5, 10.5, 29.0], "elements": "O O Si Si Si O O O Si O O Si O O Si O Si O Si Si O O O O O Si O Si O O O O Si O Si Si O O Si O O O O Si O O O O O O Si O O Si O O O O O O Si O Si O Si Si O O O Si Si O O O O O O O Hf O O Hf O Hf O Hf Hf O Hf O Hf Hf O O Hf O O O Hf O O O O O O Hf O O Hf O O Hf O O Hf O Hf O Hf O Hf Hf Hf O Hf O Hf O O O Hf O O O O O O O O O Hf O O Hf O O O O Nd O Nd O O O Sc O Sc Sc Nd Sc O O O Nd", "tags": "11100011100110011011101000011110000000100010011110101111001111101011100022111121112122111221121122212221122111211111211112212211121212112211111211111111111111111111", "positions_angstrom": [[6.325, 10.387, 10.752], [0.156, 0.094, 10.92], [1.105, 6.543, 10.852], [5.177, 0.056, 6.788], [10.236, 8.836, 7.174], [8.065, 0.122, 8.487], [2.613, 3.848, 12.242], [3.195, 0.906, 10.518], [6.828, 3.253, 10.721], [1.141, 4.42, 7.567], [4.697, 5.555, 5.607], [1.295, 3.617, 11.382], [9.177, 1.33, 15.969], [2.021, 5.082, 5.203], [1.091, 3.98, 6.001], [4.272, 9.772, 12.264], [5.896, 9.862, 12.221], [6.965, 6.523, 6.751], [10.047, 9.179, 10.374], [4.567, 4.06, 9.1], [1.068, 6.364, 9.237], [5.476, 10.496, 8.351], [8.146, 6.789, 9.178], [4.266, 1.364, 6.389], [8.49, 2.088, 6.758], [3.159, 6.142, 5.733], [2.283, 10.496, 5.417], [6.685, 0.496, 9.327], [0.46, 5.058, 11.372], [1.555, 2.854, 9.944], [5.922, 6.329, 10.642], [9.384, 10.019, 6.378], [2.674, 8.983, 5.931], [4.204, 9.258, 6.508], [2.622, 1.268, 6.401], [8.585, 3.684, 6.414], [8.774, 4.814, 7.595], [2.877, 6.382, 7.32], [2.662, 1.822, 9.297], [6.706, 0.15, 6.182], [2.934, 7.616, 5.049], [1.292, 8.655, 6.763], [1.891, 0.635, 12.778], [8.154, 0.487, 6.909], [1.854, 2.555, 5.823], [8.584, 9.057, 11.116], [3.259, 4.975, 9.388], [6.68, 0.26, 13.343], [5.278, 3.798, 10.547], [9.471, 7.399, 6.981], [4.958, 0.339, 16.381], [7.084, 4.106, 5.824], [8.244, 6.526, 11.885], [0.326, 0.889, 12.334], [6.902, 2.087, 9.602], [6.412, 8.337, 12.404], [10.009, 3.853, 5.568], [5.543, 4.683, 7.971], [4.242, 1.685, 12.996], [0.228, 7.879, 11.077], [8.029, 8.095, 12.306], [6.407, 0.988, 15.888], [3.39, 0.632, 12.117], [2.164, 1.002, 7.961], [7.458, 6.044, 10.459], [2.068, 5.464, 8.384], [0.242, 2.569, 12.161], [3.918, 2.651, 8.679], [7.137, 2.923, 12.261], [8.352, 6.4, 7.613], [6.032, 5.204, 6.497], [10.206, 9.215, 8.754], [9.408, 3.354, 22.306], [1.903, 10.214, 21.688], [7.192, 6.724, 18.576], [7.412, 3.348, 15.055], [9.203, 8.535, 19.828], [2.399, 4.772, 20.1], [3.345, 8.615, 22.136], [9.494, 3.277, 17.908], [7.495, 4.408, 20.302], [3.62, 5.485, 18.647], [9.987, 8.698, 23.951], [5.695, 3.533, 20.677], [1.933, 1.619, 23.612], [3.114, 1.578, 21.95], [2.846, 8.819, 18.317], [4.844, 5.724, 20.63], [8.339, 5.072, 18.605], [4.162, 3.396, 22.102], [8.72, 1.435, 22.102], [0.64, 0.162, 20.0], [9.845, 6.416, 18.027], [6.844, 4.77, 22.847], [5.901, 0.069, 21.096], [4.569, 3.59, 18.93], [9.799, 7.048, 22.065], [7.246, 7.761, 23.877], [5.97, 6.634, 22.926], [1.92, 6.645, 18.519], [9.914, 10.189, 21.811], [1.538, 3.57, 21.813], [2.014, 8.666, 23.766], [6.861, 1.958, 21.346], [1.429, 1.371, 15.545], [0.66, 6.941, 23.526], [1.757, 6.83, 21.827], [2.076, 1.751, 20.199], [8.257, 9.681, 18.38], [2.433, 8.123, 16.468], [1.926, 5.045, 23.835], [4.235, 7.529, 15.743], [10.013, 0.156, 18.287], [3.484, 6.732, 14.223], [0.407, 1.612, 17.074], [6.128, 6.579, 15.495], [8.753, 5.258, 22.067], [0.734, 4.258, 14.869], [3.504, 1.76, 18.476], [1.983, 0.318, 18.204], [0.165, 7.103, 19.749], [3.057, 5.191, 22.127], [0.545, 3.403, 23.507], [8.183, 9.122, 16.461], [8.416, 8.557, 22.472], [9.929, 1.438, 23.794], [7.76, 2.319, 16.974], [9.986, 5.105, 20.251], [6.928, 4.133, 17.49], [7.413, 10.351, 22.47], [5.822, 7.5, 19.796], [9.95, 5.228, 23.847], [9.995, 1.846, 20.446], [5.43, 8.406, 21.689], [7.405, 6.956, 21.411], [1.221, 8.788, 19.535], [3.975, 6.781, 23.188], [4.341, 0.038, 22.374], [4.496, 10.38, 17.923], [6.593, 9.37, 19.626], [0.783, 3.474, 19.862], [4.628, 1.47, 20.255], [4.744, 9.496, 15.506], [0.721, 10.288, 23.4], [8.504, 8.438, 13.831], [2.527, 6.776, 11.471], [1.723, 3.017, 18.046], [9.264, 6.022, 15.213], [4.294, 5.776, 12.255], [4.533, 7.335, 18.127], [0.948, 6.124, 16.202], [3.693, 8.556, 20.145], [3.787, 5.251, 16.645], [4.913, 3.926, 14.256], [5.703, 4.667, 15.88], [7.838, 4.458, 10.338], [6.056, 2.284, 13.81], [7.949, 7.376, 15.525], [9.257, 4.2, 13.752], [8.309, 10.443, 14.652], [9.706, 0.528, 13.397], [7.444, 1.016, 18.428], [4.087, 1.774, 16.447], [2.678, 2.938, 14.52]]}, "structure_after_r2SCAN": {"cell_angstrom": [10.5, 10.5, 29.0], "elements": "O O Si Si Si O O O Si O O Si O O Si O Si O Si Si O O O O O Si O Si O O O O Si O Si Si O O Si O O O O Si O O O O O O Si O O Si O O O O O O Si O Si O Si Si O O O Si Si O O O O O O O Hf O O Hf O Hf O Hf Hf O Hf O Hf Hf O O Hf O O O Hf O O O O O O Hf O O Hf O O Hf O O Hf O Hf O Hf O Hf Hf Hf O Hf O Hf O O O Hf O O O O O O O O O Hf O O Hf O O O O Nd O Nd O O O Sc O Sc Sc Nd Sc O O O Nd", "tags": "11100011100110011011101000011110000000100010011110101111001111101011100022111121112122111221121122212221122111211111211112212211121212112211111211111111111111111111", "positions_angstrom": [[6.343, 10.383, 10.705], [0.134, 0.108, 10.836], [1.01, 6.511, 10.852], [5.177, 0.056, 6.788], [10.236, 8.836, 7.174], [8.065, 0.122, 8.487], [2.548, 3.856, 12.213], [3.27, 0.944, 10.463], [6.868, 3.27, 10.626], [1.141, 4.42, 7.567], [4.697, 5.555, 5.607], [1.231, 3.593, 11.353], [9.282, 1.865, 15.465], [2.021, 5.082, 5.203], [1.091, 3.98, 6.001], [4.299, 9.782, 12.21], [5.92, 9.853, 12.159], [6.965, 6.523, 6.751], [10.011, 9.173, 10.361], [4.566, 4.074, 9.092], [1.044, 6.333, 9.238], [5.476, 10.496, 8.351], [8.156, 6.835, 9.16], [4.266, 1.364, 6.389], [8.49, 2.088, 6.758], [3.159, 6.142, 5.733], [2.283, 10.496, 5.417], [6.688, 0.505, 9.295], [0.358, 5.005, 11.35], [1.533, 2.843, 9.927], [5.897, 6.361, 10.543], [9.384, 10.019, 6.378], [2.674, 8.983, 5.931], [4.204, 9.258, 6.508], [2.622, 1.268, 6.401], [8.585, 3.684, 6.414], [8.774, 4.814, 7.595], [2.877, 6.382, 7.32], [2.665, 1.841, 9.272], [6.706, 0.15, 6.182], [2.934, 7.616, 5.049], [1.292, 8.655, 6.763], [1.926, 0.572, 12.651], [8.154, 0.487, 6.909], [1.854, 2.555, 5.823], [8.56, 9.055, 11.119], [3.268, 5.003, 9.409], [6.724, 0.307, 13.212], [5.287, 3.78, 10.534], [9.471, 7.399, 6.981], [5.184, 0.493, 16.081], [7.084, 4.106, 5.824], [8.207, 6.512, 11.841], [0.373, 0.84, 12.266], [6.888, 2.104, 9.515], [6.4, 8.331, 12.393], [10.009, 3.853, 5.568], [5.543, 4.683, 7.971], [4.261, 1.721, 12.921], [0.177, 7.87, 11.067], [8.017, 8.066, 12.304], [6.692, 1.041, 15.704], [3.426, 0.639, 12.058], [2.164, 1.002, 7.961], [7.438, 6.076, 10.411], [2.068, 5.464, 8.384], [0.22, 2.527, 12.155], [3.883, 2.701, 8.626], [7.289, 2.888, 12.128], [8.352, 6.4, 7.613], [6.032, 5.204, 6.497], [10.206, 9.215, 8.754], [9.555, 3.566, 21.909], [2.049, 10.427, 21.29], [7.357, 6.977, 18.103], [7.334, 3.521, 14.863], [9.383, 8.817, 19.457], [2.543, 4.987, 19.73], [3.492, 8.827, 21.739], [9.578, 3.587, 17.646], [7.66, 4.646, 19.963], [3.732, 5.632, 18.26], [10.134, 8.91, 23.554], [5.862, 3.768, 20.337], [2.08, 1.832, 23.215], [3.261, 1.79, 21.552], [3.001, 8.993, 17.935], [5.034, 5.923, 20.279], [8.488, 5.287, 18.27], [4.309, 3.609, 21.705], [8.866, 1.648, 21.704], [0.828, 0.387, 19.544], [9.941, 6.703, 17.578], [6.99, 4.983, 22.45], [6.058, 0.278, 20.714], [4.708, 3.787, 18.615], [9.946, 7.26, 21.668], [7.392, 7.974, 23.48], [6.117, 6.847, 22.529], [1.997, 6.772, 18.103], [10.06, 10.402, 21.414], [1.684, 3.782, 21.416], [2.161, 8.878, 23.369], [6.98, 2.186, 21.017], [1.801, 1.366, 15.321], [0.806, 7.153, 23.129], [1.903, 7.042, 21.43], [2.23, 1.998, 19.824], [8.448, 9.983, 18.093], [2.616, 8.25, 16.106], [2.072, 5.258, 23.438], [4.446, 7.752, 15.386], [10.206, 0.532, 17.802], [3.691, 6.736, 14.015], [0.538, 2.02, 16.507], [6.303, 6.723, 15.328], [8.899, 5.47, 21.67], [0.799, 3.975, 15.114], [3.67, 1.937, 18.132], [2.252, 0.447, 17.964], [0.311, 7.318, 19.332], [3.203, 5.403, 21.73], [0.692, 3.615, 23.11], [8.359, 9.289, 16.264], [8.562, 8.77, 22.075], [10.076, 1.65, 23.397], [7.878, 2.572, 16.744], [10.132, 5.352, 19.852], [7.024, 4.359, 17.222], [7.559, 10.564, 22.073], [5.97, 7.691, 19.388], [10.096, 5.441, 23.45], [10.167, 2.044, 20.071], [5.576, 8.618, 21.292], [7.552, 7.18, 20.997], [1.372, 8.975, 19.14], [4.122, 6.994, 22.79], [4.487, 0.251, 21.977], [4.683, 10.536, 17.584], [6.742, 9.56, 19.239], [0.909, 3.677, 19.485], [4.762, 1.638, 19.871], [4.925, 9.702, 15.152], [0.868, 10.5, 23.003], [8.503, 8.422, 13.813], [2.4, 6.698, 11.532], [1.868, 3.189, 17.709], [9.452, 6.023, 14.954], [4.274, 5.716, 12.032], [4.678, 7.443, 17.687], [1.142, 6.216, 15.907], [3.844, 8.607, 19.738], [3.756, 5.164, 16.317], [5.013, 4.088, 13.876], [5.772, 4.816, 15.549], [7.814, 4.498, 10.215], [6.106, 2.347, 13.603], [8.183, 7.358, 15.634], [9.362, 4.03, 13.799], [8.324, 10.453, 14.488], [9.823, 0.377, 13.346], [7.615, 1.309, 18.246], [4.423, 1.996, 16.121], [2.9, 3.112, 14.4]]}, "notes_on_the_results": {"known_limit": "Where our DFT code holds a lanthanide's 4f shell in the core, it uses pslibrary's PAW files with an added f projector. That projector was set by agreement with VASP, so a repeat in VASP isn't wholly independent. "}, "run_times": ["melt and quench of 2 cells with the learned potential PET-MAD, 64 runs (164 atoms): 2,202 to 6,378 s each on 4 vCPUs (AMD EPYC, Intel Xeon).", "r²SCAN relaxation in our DFT code, 128 runs (164 atoms): 132 to 704 s each on 16 vCPUs (AMD EPYC, Intel Xeon).", "HSE06 single point in our DFT code, 4 runs (164 atoms): 435 to 778 s each on 16 vCPUs (AMD EPYC)."]}